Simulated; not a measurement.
{"formula": "Y6CO2N2", "space_group": "C2/m", "property": "Bader charges", "method": {"name": "r²SCAN, with Bader's analysis of the density", "program": "our DFT code", "known_error": "In our tests on over 100 crystals, our DFT code's and VASP's mean charges of an element differed by 0.01 e in the median, and by about 0.3 e at most, in perchlorates, where our DFT code's match a calculation with all the electrons."}, "notes": ["A Bader charge is not an oxidation state: in a salt it's usually smaller, and in an alloy it also counts how the atoms share the space.", "Our own script averages the atoms' charges, and gives any maximum of the density on a bond between two like atoms of a non-metal or metalloid to those atoms.", "Electrons between the atoms, as in an electride, count as an atom's unless the density has a maximum there."], "structure": {"cell": {"a": 6.027, "b": 10.455, "c": 6.036, "beta": 109.6}, "sites": [["Y", "4i", 0.2377, 0, 0.7536], ["Y", "8j", 0.2389, 0.1723, 0.2504], ["C", "2a", 0, 0, 0], ["O", "4g", 0, 0.3307, 0], ["N", "4h", 0, 0.1658, 0.5]], "relaxed_in": "r²SCAN", "starting_structure": "a calculated one from the Alexandria database"}, "values": {"mean_charges_e": {"Y": 1.71, "C": -2.37, "O": -1.55, "N": -2.05}, "mean_basin_volumes_Å3": {"Y": 15.3, "C": 19.4, "O": 14.3, "N": 16.5}, "electrons_outside_the_atoms_per_formula_unit": 0.66}, "ground_state": {"method": "r²SCAN", "program": "our DFT code", "energy_above_hull_meV_per_atom": 44, "magnetic_order": "none"}, "notes_on_the_results": {"notes": ["The density has maxima away from the nuclei, whose 0.66 electrons per formula unit belong to no atom.", "The basins leave out 4% of the cell, where the density is under 0.001 electrons per bohr³ or belongs to no atom."]}, "run_times": {"this_property": ["Our DFT code, r²SCAN single point with Bader charges (11 atoms, 8×8×8 k-mesh): 13 s on 16 vCPUs (AMD EPYC)."]}}